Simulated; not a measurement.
{"formula": "TbMnO3", "space_group": "Pnma", "property": "the optical frequencies, with the atoms that move in each", "method": {"name": "lattice dynamics at Γ, starting from the crystal as relaxed in BEEF-vdW", "program": "VASP 6.6.1", "run_in": "BEEF-vdW", "as_run": ["VASP calculated the vibrations at Γ from displacements in BEEF-vdW, for the relaxed crystal, in its magnetic order and averaged over that order's domains."], "in_general": "The harmonic frequencies at the zone centre of the primitive cell are calculated in the ground state's own method and magnetic order, for a metal or an insulator. They leave out the longitudinal shift, anharmonicity and the rest of the zone, so they can't show that a crystal is stable. Against 15 or more crystals' measurements, r²SCAN's and HSE06's highest frequency was typically 2 or 3% off, more if soft. Our DFT code gives the force constants, or VASP the forces on displaced atoms, from which our own scripts take them. The scripts impose the crystal's symmetry and the acoustic sum rule, and find the modes.", "caveats": ["Our PAW files hold the 4f electrons of Tb in the core, as those of a trivalent ion, so its 4f moments and levels are left out unless a method treats that shell by name."]}, "notes": ["VASP calculated the vibrations at Γ from displacements in BEEF-vdW, for the relaxed crystal, in its magnetic order and averaged over that order's domains."], "structure": {"cell": {"a": 5.976, "b": 7.409, "c": 5.333}, "sites": [["Tb", "4c", 0.0872, 0.25, 0.4824], ["Mn", "4a", 0, 0, 0], ["O", "4c", 0.4636, 0.25, 0.6123], ["O", "8d", 0.1681, 0.5532, 0.7027]], "relaxed_in": "BEEF-vdW", "starting_structure": "a measured one from the Crystallography Open Database"}, "values": {"lowest_optical_vibration_at_Γ_in_cm⁻¹": 69, "highest_vibration_at_Γ_without_the_longitudinal_shift_in_cm⁻¹": 611}, "notes_on_the_results": {"notes": ["Optical vibrations at Γ in cm⁻¹, each with the element that has the largest share of its kinetic energy: 69 (76% Tb), 81 (73% Tb), 101 (65% Tb), 107 (97% Tb), 107 (98% Tb), 129 (98% Tb), 132 (96% Tb), 152 (48% Mn), 153 (94% Tb), 154 (59% Mn), 158 (99% Tb), 166 (46% Mn), 169 (70% Mn), 174 (70% Mn), 187 (60% Mn), 188 (47% Mn), 227 (48% O), 233 (61% Mn), 241 (54% Mn), 264 (47% O), 266 (99% O), 272 (97% O), 288 (56% O), 300 (99% O), 300 (99% O), 303 (66% O), 303 (93% O), 305 (89% O), 310 (52% O), 312 (98% O), 314 (99% O), 329 (97% O), 330 (51% Mn), 351 (71% O), 353 (98% O), 366 (100% O), 369 (75% Mn), 371 (88% O), 434 (100% O), 435 (100% O), 440 (100% O), 450 (87% O), 464 (100% O), 475 (90% O), 480 (73% O), 486 (100% O), 492 (75% O), 492 (68% O), 501 (98% O), 503 (100% O), 528 (74% O), 530 (88% O), 538 (90% O), 539 (79% O), 555 (100% O), 584 (100% O), 611 (99% O). In a polar crystal these are the transverse frequencies.", "Each element's frequency in cm⁻¹, if one of its atoms moved in every primitive cell, all in step, with the other atoms held, as a root mean square over sites and directions: Tb 139, Mn 289 and O 409. The root mean square of all the frequencies at Γ, with the three acoustic ones as zero, is 347 cm⁻¹."]}, "run_times": {"this_calculation": ["VASP, BEEF-vdW forces in one displaced cell for Γ phonons, 34 runs (40 atoms, 48 k-points, spin-polarised): 22 to 56 min each on 16 vCPUs, summing to 22 h."]}}